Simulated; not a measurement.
{"material": "amorphous Ti₀.₇Hf₀.₃O₁.₄₅N₀.₃₆ on InGaSb₂", "family": "amorphous insulators on silicon, germanium and other cubic channels", "design": {"channel": "InGaSb2", "host": "Ti", "guest": "Hf", "share": 0.3, "nitrogen": 0.2}, "what": "one periodic stack of amorphous Ti₀.₇Hf₀.₃O₁.₄₅N₀.₃₆ and InGaSb₂(001), with two interfaces", "formula": "Ga24Hf18In24Ti42N24O96Sb40", "method": "A stack is periodic, with two abrupt interfaces on InGaSb₂(001), and has no native oxide, interlayer, hydrogen or fixed charge. Both of the channel's faces end in Ga and In. The insulator has just enough extra anions to take the electrons of the faces' cut bonds. The channel is an unstrained, ordered cell of eight atoms, and not a random alloy. The insulator was melted and quenched between the faces by the learned potential PET-MAD, with every mass set to 25 u, under restraints that keep the channel whole, its back bonds free of anions, the anions apart and the film unpolarised. Then r²SCAN relaxed it for up to about eight steps at one k-point, with the channel's inner planes held, and lined up the two sides by the potentials at their atoms. The insulator's edges are medians over 6 cells of the glass alone, which PET-MAD quenched and r²SCAN relaxed. They are from PBE0 with 1/ε∞ of exact exchange, in one snapshot of PET-MAD's zero-point and 300 K vibrations. The channel's edges are HSE06's at r²SCAN's lattice, with the valence edge raised as spin–orbit coupling raises r²SCAN's. The code is our DFT code, but for the channel's lattice and spin–orbit shift and the glass's ε∞, which are VASP's.", "check_against_measurements": {"summary": "This method failed its check, against internal photoemission from one group on 12 channels and photoemission from seven groups on silicon. Between channels, a change in the insulator's conduction edge over the channel's valence edge was 0.68 eV off (root mean square), where 0.5 was allowed and predicting no change gives 0.70. A change of insulator was 0.69 eV off for electrons, against 0.64, and 0.87 for holes, against 0.92. Without silica, both were about twice as far off as predicting no change. Against internal photoemission, the conduction edges of insulators other than silica lay 0.5 eV too low on silicon, on average, and 0.5 eV too high on germanium. Barriers for holes were 0.7 eV too high on average, and Al₂O₃'s and HfO₂'s on silicon 0.9 to 2.3 eV too high. Nine of the alloy channels weren't compared, SiGe among them. The channel's gap, which the barrier for electrons subtracts, is unchecked, as are the density, the permittivity and the bonds.", "properties": {}}, "caveats": ["The potential feels no long-range field, and it sets where the ions near the interface end up, and so the interface's dipole. Melting eight pairs again in r²SCAN moved their mean barriers by up to 0.7 eV, and the standard errors leave that out.", "A stack has a gap if r²SCAN gives it over 0.3 eV at its one k-point. The others are averaged in, and the mean is unsound if they are the majority.", "By our own rule, a cell is partly crystallised if its cations' strongest Bragg peak is over half a perfect crystal's. Glassy ones have 0.15 to 0.4 of it, and some lie between.", "The hybrid's gaps of these glasses can miss those of real films by about 2 eV either way. Silica's is 9.9 eV against a measured 8.9 (Afanas'ev and Stesmans, 2000)."], "caution": "Some of these results are doubtful; see the notes after them.", "this_stack": {"electron_barrier_ev": 1.348, "hole_barrier_ev": 2.256, "r2scan_gap_at_one_k_point_ev": 0.968}, "mean_of_all_stacks": {"electron_barrier_ev": 1.281, "hole_barrier_ev": 2.321, "percent_with_a_gap": 100.0}, "partly_crystallised": false, "strongest_bragg_peak_of_the_cations": 0.154, "mean_atom_of_the_channel_faces": {"bonds_to_insulator_anions": 2.062, "bonds_to_insulator_cations": 0.312, "bonds_along_the_face": 0.0, "share_with_under_four_bonds": 0.062}, "largest_force_left_ev_angstrom": 0.073, "quench_ps": 14.4, "structure_from_learned_potential": {"lattice_angstrom": [[12.697, 0.0, 0.0], [0.0, 12.697, 0.0], [0.0, 0.0, 32.197]], "sites_fractional": [["Ga", 0.9778, 0.969, 0.4929], ["In", 0.254, 0.2509, 0.486], ["Ga", 0.0126, 0.5078, 0.4915], ["In", 0.2392, 0.7682, 0.5014], ["Ga", 0.4576, 0.9727, 0.4905], ["In", 0.7147, 0.2455, 0.5011], ["Ga", 0.5155, 0.5224, 0.4949], ["In", 0.7214, 0.7194, 0.503], ["Sb", 0.1105, 0.3724, 0.4404], ["Sb", 0.394, 0.1296, 0.4404], ["Sb", 0.1076, 0.8692, 0.4418], ["Sb", 0.381, 0.6379, 0.4479], ["Sb", 0.6116, 0.3784, 0.4439], ["Sb", 0.8711, 0.1252, 0.4534], ["Sb", 0.6091, 0.8649, 0.4496], ["Sb", 0.8863, 0.638, 0.4462], ["Ga", 0.9934, 0.2425, 0.3955], ["In", 0.2498, 0.0018, 0.3957], ["Ga", 0.9944, 0.7466, 0.3923], ["In", 0.2527, 0.5036, 0.3969], ["Ga", 0.5064, 0.2553, 0.3924], ["In", 0.7453, 0.9968, 0.3988], ["Ga", 0.4971, 0.7518, 0.3951], ["In", 0.7561, 0.5046, 0.3975], ["Sb", 0.1164, 0.125, 0.3451], ["Sb", 0.3836, 0.375, 0.3451], ["Sb", 0.1164, 0.625, 0.3451], ["Sb", 0.3836, 0.875, 0.3451], ["Sb", 0.6164, 0.125, 0.3451], ["Sb", 0.8836, 0.375, 0.3451], ["Sb", 0.6164, 0.625, 0.3451], ["Sb", 0.8836, 0.875, 0.3451], ["Ga", 0.0, 0.0, 0.2958], ["In", 0.25, 0.25, 0.2958], ["Ga", 0.0, 0.5, 0.2958], ["In", 0.25, 0.75, 0.2958], ["Ga", 0.5, 0.0, 0.2958], ["In", 0.75, 0.25, 0.2958], ["Ga", 0.5, 0.5, 0.2958], ["In", 0.75, 0.75, 0.2958], ["Sb", 0.1164, 0.375, 0.2465], ["Sb", 0.3836, 0.125, 0.2465], ["Sb", 0.1164, 0.875, 0.2465], ["Sb", 0.3836, 0.625, 0.2465], ["Sb", 0.6164, 0.375, 0.2465], ["Sb", 0.8836, 0.125, 0.2465], ["Sb", 0.6164, 0.875, 0.2465], ["Sb", 0.8836, 0.625, 0.2465], ["Ga", 0.0, 0.25, 0.1972], ["In", 0.25, 0.0, 0.1972], ["Ga", 0.0, 0.75, 0.1972], ["In", 0.25, 0.5, 0.1972], ["Ga", 0.5, 0.25, 0.1972], ["In", 0.75, 0.0, 0.1972], ["Ga", 0.5, 0.75, 0.1972], ["In", 0.75, 0.5, 0.1972], ["Sb", 0.1164, 0.125, 0.1479], ["Sb", 0.3836, 0.375, 0.1479], ["Sb", 0.1164, 0.625, 0.1479], ["Sb", 0.3836, 0.875, 0.1479], ["Sb", 0.6164, 0.125, 0.1479], ["Sb", 0.8836, 0.375, 0.1479], ["Sb", 0.6164, 0.625, 0.1479], ["Sb", 0.8836, 0.875, 0.1479], ["Ga", 0.0043, 0.0033, 0.0962], ["In", 0.2563, 0.241, 0.0944], ["Ga", 0.9989, 0.4993, 0.1004], ["In", 0.2459, 0.7559, 0.0996], ["Ga", 0.4967, 0.0052, 0.098], ["In", 0.7517, 0.2478, 0.0966], ["Ga", 0.4966, 0.5027, 0.1012], ["In", 0.752, 0.7472, 0.0995], ["Sb", 0.1062, 0.371, 0.0513], ["Sb", 0.4031, 0.1286, 0.0405], ["Sb", 0.136, 0.8894, 0.0459], ["Sb", 0.3784, 0.6253, 0.0536], ["Sb", 0.6187, 0.39, 0.0528], ["Sb", 0.8975, 0.1374, 0.0455], ["Sb", 0.6237, 0.8821, 0.0538], ["Sb", 0.8915, 0.629, 0.0519], ["Ga", 0.9696, 0.304, 0.9923], ["In", 0.2996, 0.9777, 0.9884], ["Ga", 0.0185, 0.7504, 0.0056], ["In", 0.2133, 0.5276, 0.0102], ["Ga", 0.5096, 0.2902, 0.9954], ["In", 0.7811, 0.9817, 0.0069], ["Ga", 0.5055, 0.7522, 0.0118], ["In", 0.7755, 0.4902, 0.0038], ["O", 0.4899, 0.3547, 0.7445], ["O", 0.1031, 0.4837, 0.8771], ["N", 0.8678, 0.232, 0.7975], ["Hf", 0.0263, 0.5905, 0.7314], ["O", 0.5921, 0.133, 0.6821], ["Ti", 0.5411, 0.1159, 0.8428], ["N", 0.4576, 0.6183, 0.8136], ["Ti", 0.8116, 0.919, 0.7287], ["O", 0.2211, 0.6158, 0.8287], ["N", 0.4016, 0.3104, 0.6727], ["O", 0.1058, 0.9034, 0.6415], ["Ti", 0.3401, 0.1924, 0.645], ["N", 0.7976, 0.9826, 0.942], ["Ti", 0.9184, 0.3499, 0.562], ["O", 0.1896, 0.6135, 0.7336], ["N", 0.8826, 0.663, 0.744], ["O", 0.1795, 0.893, 0.8475], ["Ti", 0.6144, 0.8273, 0.6761], ["O", 0.3803, 0.3223, 0.9738], ["O", 0.5977, 0.3611, 0.662], ["Hf", 0.3472, 0.413, 0.9273], ["Hf", 0.7179, 0.5206, 0.8185], ["Ti", 0.2975, 0.2555, 0.8304], ["Ti", 0.3322, 0.5992, 0.7885], ["O", 0.9819, 0.92, 0.545], ["O", 0.9102, 0.8336, 0.6188], ["O", 0.3004, 0.9656, 0.6179], ["O", 0.1193, 0.8081, 0.7509], ["Ti", 0.7693, 0.0658, 0.8962], ["Ti", 0.4015, 0.8682, 0.7638], ["O", 0.4821, 0.6972, 0.9093], ["O", 0.3355, 0.4278, 0.604], ["O", 0.3181, 0.8935, 0.7123], ["O", 0.0377, 0.6399, 0.7964], ["Hf", 0.1082, 0.6146, 0.9227], ["O", 0.5548, 0.0247, 0.7994], ["Ti", 0.89, 0.8646, 0.9393], ["Ti", 0.9192, 0.7666, 0.6719], ["Ti", 0.8985, 0.7165, 0.7987], ["N", 0.7771, 0.2162, 0.9007], ["Hf", 0.5293, 0.7328, 0.8498], ["O", 0.0303, 0.7774, 0.9471], ["Ti", 0.5664, 0.3036, 0.7935], ["O", 0.5246, 0.915, 0.7239], ["O", 0.8916, 0.4557, 0.5188], ["Hf", 0.6997, 0.9433, 0.8178], ["O", 0.0571, 0.7113, 0.5864], ["Ti", 0.3507, 0.869, 0.6559], ["Ti", 0.7975, 0.2847, 0.8496], ["O", 0.3242, 0.9133, 0.5014], ["O", 0.9505, 0.5472, 0.9207], ["O", 0.2794, 0.6117, 0.5818], ["O", 0.4811, 0.4876, 0.9276], ["O", 0.4535, 0.2332, 0.8199], ["O", 0.1858, 0.8611, 0.5559], ["O", 0.4849, 0.8548, 0.6478], ["N", 0.4868, 0.5589, 0.631], ["N", 0.2754, 0.2299, 0.7681], ["N", 0.1197, 0.5342, 0.5325], ["Ti", 0.5295, 0.6581, 0.7592], ["O", 0.6454, 0.6137, 0.8763], ["Ti", 0.0131, 0.2319, 0.8229], ["O", 0.0355, 0.0945, 0.8323], ["Ti", 0.2726, 0.4759, 0.5513], ["N", 0.9506, 0.3085, 0.8653], ["O", 0.8412, 0.6523, 0.6465], ["O", 0.645, 0.1928, 0.6087], ["O", 0.146, 0.3199, 0.8239], ["O", 0.8263, 0.1055, 0.636], ["O", 0.6425, 0.0347, 0.8722], ["O", 0.8145, 0.3333, 0.6403], ["O", 0.9883, 0.8369, 0.8167], ["Ti", 0.0652, 0.5667, 0.5832], ["O", 0.418, 0.5685, 0.7373], ["Hf", 0.8104, 0.6111, 0.8992], ["O", 0.9965, 0.9372, 0.8997], ["Ti", 0.9049, 0.213, 0.6518], ["N", 0.6641, 0.6234, 0.7742], ["O", 0.2702, 0.0917, 0.68], ["O", 0.5788, 0.6577, 0.9802], ["O", 0.449, 0.1198, 0.7343], ["N", 0.2692, 0.9417, 0.9229], ["Ti", 0.2244, 0.3917, 0.647], ["Hf", 0.1319, 0.8516, 0.9068], ["Ti", 0.9712, 0.9678, 0.843], ["O", 0.0944, 0.6242, 0.9872], ["O", 0.3874, 0.4794, 0.5209], ["O", 0.816, 0.7521, 0.9213], ["Hf", 0.6343, 0.606, 0.6446], ["O", 0.7163, 0.4978, 0.6073], ["O", 0.6558, 0.2219, 0.8296], ["Ti", 0.7938, 0.1661, 0.7548], ["N", 0.3073, 0.7537, 0.7734], ["O", 0.6629, 0.7553, 0.6254], ["Ti", 0.1739, 0.3299, 0.7612], ["Ti", 0.6851, 0.0713, 0.6418], ["O", 0.5535, 0.3719, 0.5827], ["O", 0.5897, 0.4249, 0.8162], ["N", 0.9515, 0.4653, 0.7009], ["O", 0.0127, 0.2755, 0.5318], ["N", 0.2172, 0.2522, 0.6256], ["Ti", 0.5433, 0.1053, 0.5731], ["O", 0.4085, 0.8466, 0.8641], ["O", 0.0329, 0.1165, 0.6708], ["O", 0.7137, 0.5214, 0.9425], ["Ti", 0.2213, 0.7501, 0.7224], ["Hf", 0.8575, 0.4926, 0.6516], ["Ti", 0.5766, 0.589, 0.9311], ["Ti", 0.7631, 0.5235, 0.5483], ["O", 0.6139, 0.2959, 0.9552], ["O", 0.3376, 0.979, 0.7916], ["O", 0.0577, 0.3283, 0.9461], ["O", 0.2541, 0.1328, 0.8483], ["N", 0.2677, 0.4486, 0.7828], ["O", 0.4402, 0.0165, 0.5464], ["O", 0.0456, 0.2459, 0.7583], ["Hf", 0.2772, 0.9938, 0.5551], ["O", 0.6981, 0.9629, 0.6844], ["O", 0.1359, 0.4763, 0.6201], ["O", 0.7428, 0.8417, 0.5486], ["O", 0.6545, 0.8216, 0.8481], ["Ti", 0.0139, 0.115, 0.7287], ["N", 0.7714, 0.3244, 0.5558], ["Hf", 0.3546, 0.4269, 0.725], ["Ti", 0.741, 0.6503, 0.725], ["O", 0.7656, 0.7904, 0.6994], ["O", 0.0905, 0.7191, 0.8745], ["O", 0.2355, 0.7261, 0.9283], ["Ti", 0.3431, 0.6021, 0.6319], ["O", 0.1332, 0.0508, 0.7423], ["O", 0.426, 0.165, 0.602], ["Ti", 0.6879, 0.3312, 0.604], ["N", 0.8467, 0.3621, 0.9688], ["O", 0.416, 0.8418, 0.9807], ["Hf", 0.3688, 0.8007, 0.9239], ["Ti", 0.5434, 0.2713, 0.6996], ["O", 0.9005, 0.0466, 0.7503], ["O", 0.2151, 0.1265, 0.529], ["N", 0.8748, 0.2297, 0.7122], ["O", 0.7236, 0.5314, 0.6903], ["O", 0.2256, 0.3345, 0.5431], ["O", 0.5172, 0.7953, 0.7851], ["Hf", 0.142, 0.7597, 0.8118], ["O", 0.6157, 0.0006, 0.603], ["O", 0.1992, 0.3673, 0.7057], ["O", 0.9929, 0.2614, 0.6083], ["Hf", 0.2907, 0.0845, 0.7438], ["N", 0.833, 0.0023, 0.8481], ["O", 0.2321, 0.5112, 0.9439], ["O", 0.6019, 0.1454, 0.526], ["Hf", 0.3148, 0.9883, 0.8604], ["O", 0.0496, 0.4478, 0.7749], ["O", 0.44, 0.0722, 0.8769], ["N", 0.6418, 0.5692, 0.5187], ["O", 0.9332, 0.89, 0.7038], ["N", 0.5891, 0.6966, 0.7011], ["Hf", 0.9189, 0.365, 0.7489], ["O", 0.6485, 0.235, 0.7471], ["O", 0.3214, 0.3439, 0.8747], ["O", 0.1288, 0.0658, 0.5924], ["Ti", 0.1476, 0.0356, 0.6462], ["Ti", 0.7928, 0.7677, 0.5901], ["O", 0.8051, 0.4315, 0.7822], ["O", 0.7141, 0.0295, 0.7582], ["Ti", 0.0536, 0.8519, 0.5871], ["Ti", 0.5722, 0.0456, 0.7327], ["O", 0.9421, 0.4797, 0.5961], ["O", 0.7586, 0.4154, 0.8738], ["N", 0.8234, 0.6499, 0.5576], ["Ti", 0.1418, 0.4909, 0.8194], ["O", 0.7969, 0.8475, 0.7797], ["N", 0.8384, 0.6281, 0.8376], ["Ti", 0.7343, 0.3401, 0.9312], ["O", 0.2988, 0.7312, 0.6601], ["O", 0.8955, 0.8519, 0.9966], ["Ti", 0.9959, 0.4012, 0.9058], ["Hf", 0.128, 0.2231, 0.5714], ["O", 0.3037, 0.5103, 0.6733], ["Ti", 0.4746, 0.4082, 0.6254], ["O", 0.0376, 0.6921, 0.682]]}, "structure_after_r2scan": {"lattice_angstrom": [[12.697, 0.0, 0.0], [0.0, 12.697, 0.0], [0.0, 0.0, 32.197]], "sites_fractional": [["Ga", 0.9815, 0.9711, 0.4914], ["In", 0.2589, 0.2515, 0.485], ["Ga", 0.0155, 0.5046, 0.49], ["In", 0.2416, 0.7674, 0.5002], ["Ga", 0.4581, 0.9707, 0.4879], ["In", 0.719, 0.2425, 0.4982], ["Ga", 0.5175, 0.5217, 0.4933], ["In", 0.7215, 0.7186, 0.4997], ["Sb", 0.1127, 0.3696, 0.4399], ["Sb", 0.3976, 0.1308, 0.4397], ["Sb", 0.109, 0.8668, 0.4412], ["Sb", 0.383, 0.6395, 0.4476], ["Sb", 0.6127, 0.3779, 0.4434], ["Sb", 0.8744, 0.125, 0.4519], ["Sb", 0.6083, 0.8639, 0.448], ["Sb", 0.8894, 0.6384, 0.446], ["Ga", 0.9938, 0.2433, 0.3944], ["In", 0.2504, 0.0028, 0.3961], ["Ga", 0.9949, 0.747, 0.3913], ["In", 0.2534, 0.5041, 0.3969], ["Ga", 0.5084, 0.2568, 0.3914], ["In", 0.7458, 0.9964, 0.3986], ["Ga", 0.497, 0.752, 0.3938], ["In", 0.7568, 0.5046, 0.3975], ["Sb", 0.1164, 0.125, 0.3451], ["Sb", 0.3836, 0.375, 0.3451], ["Sb", 0.1164, 0.625, 0.3451], ["Sb", 0.3836, 0.875, 0.3451], ["Sb", 0.6164, 0.125, 0.3451], ["Sb", 0.8836, 0.375, 0.3451], ["Sb", 0.6164, 0.625, 0.3451], ["Sb", 0.8836, 0.875, 0.3451], ["Ga", 0.0, 0.0, 0.2958], ["In", 0.25, 0.25, 0.2958], ["Ga", 0.0, 0.5, 0.2958], ["In", 0.25, 0.75, 0.2958], ["Ga", 0.5, 0.0, 0.2958], ["In", 0.75, 0.25, 0.2958], ["Ga", 0.5, 0.5, 0.2958], ["In", 0.75, 0.75, 0.2958], ["Sb", 0.1164, 0.375, 0.2465], ["Sb", 0.3836, 0.125, 0.2465], ["Sb", 0.1164, 0.875, 0.2465], ["Sb", 0.3836, 0.625, 0.2465], ["Sb", 0.6164, 0.375, 0.2465], ["Sb", 0.8836, 0.125, 0.2465], ["Sb", 0.6164, 0.875, 0.2465], ["Sb", 0.8836, 0.625, 0.2465], ["Ga", 0.0, 0.25, 0.1972], ["In", 0.25, 0.0, 0.1972], ["Ga", 0.0, 0.75, 0.1972], ["In", 0.25, 0.5, 0.1972], ["Ga", 0.5, 0.25, 0.1972], ["In", 0.75, 0.0, 0.1972], ["Ga", 0.5, 0.75, 0.1972], ["In", 0.75, 0.5, 0.1972], ["Sb", 0.1164, 0.125, 0.1479], ["Sb", 0.3836, 0.375, 0.1479], ["Sb", 0.1164, 0.625, 0.1479], ["Sb", 0.3836, 0.875, 0.1479], ["Sb", 0.6164, 0.125, 0.1479], ["Sb", 0.8836, 0.375, 0.1479], ["Sb", 0.6164, 0.625, 0.1479], ["Sb", 0.8836, 0.875, 0.1479], ["Ga", 0.0062, 0.0018, 0.0955], ["In", 0.2587, 0.2372, 0.0943], ["Ga", 0.0023, 0.4956, 0.0999], ["In", 0.249, 0.7532, 0.099], ["Ga", 0.5009, 0.0007, 0.0976], ["In", 0.7538, 0.2454, 0.0965], ["Ga", 0.4986, 0.5, 0.1012], ["In", 0.7553, 0.7444, 0.0992], ["Sb", 0.1071, 0.3645, 0.0499], ["Sb", 0.4047, 0.1216, 0.0394], ["Sb", 0.1362, 0.8835, 0.0444], ["Sb", 0.3814, 0.6203, 0.0528], ["Sb", 0.6168, 0.3841, 0.0524], ["Sb", 0.8982, 0.1334, 0.0439], ["Sb", 0.626, 0.8761, 0.052], ["Sb", 0.892, 0.622, 0.0506], ["Ga", 0.9691, 0.2993, 0.9906], ["In", 0.303, 0.9664, 0.9878], ["Ga", 0.0222, 0.7394, 0.0048], ["In", 0.2206, 0.5179, 0.0095], ["Ga", 0.5118, 0.2802, 0.9945], ["In", 0.7854, 0.973, 0.0054], ["Ga", 0.5104, 0.7425, 0.0104], ["In", 0.7704, 0.4841, 0.0038], ["O", 0.4977, 0.3382, 0.7405], ["O", 0.1231, 0.4752, 0.8745], ["N", 0.8733, 0.2252, 0.7956], ["Hf", 0.0296, 0.589, 0.7283], ["O", 0.5833, 0.1282, 0.6755], ["Ti", 0.5436, 0.1053, 0.8423], ["N", 0.4631, 0.615, 0.8126], ["Ti", 0.8109, 0.915, 0.7273], ["O", 0.2221, 0.6149, 0.8192], ["N", 0.4091, 0.3048, 0.6688], ["O", 0.1056, 0.9008, 0.6384], ["Ti", 0.3405, 0.1914, 0.6413], ["N", 0.7995, 0.9711, 0.9399], ["Ti", 0.9223, 0.347, 0.5602], ["O", 0.1962, 0.611, 0.7301], ["N", 0.8826, 0.6623, 0.7376], ["O", 0.1774, 0.8859, 0.8474], ["Ti", 0.6167, 0.8248, 0.6744], ["O", 0.3843, 0.3151, 0.9717], ["O", 0.6015, 0.3634, 0.6575], ["Hf", 0.3519, 0.4023, 0.9248], ["Hf", 0.7169, 0.5144, 0.8147], ["Ti", 0.3041, 0.241, 0.8279], ["Ti", 0.343, 0.5927, 0.7846], ["O", 0.9811, 0.9216, 0.5434], ["O", 0.9102, 0.8296, 0.6175], ["O", 0.3024, 0.9638, 0.6158], ["O", 0.1619, 0.8085, 0.7552], ["Ti", 0.7733, 0.0583, 0.8951], ["Ti", 0.4311, 0.8684, 0.7606], ["O", 0.4898, 0.6909, 0.9085], ["O", 0.3371, 0.4328, 0.6022], ["O", 0.3316, 0.9041, 0.7084], ["O", 0.0288, 0.6459, 0.7898], ["Hf", 0.1154, 0.6056, 0.9226], ["O", 0.5544, 0.0101, 0.8009], ["Ti", 0.8916, 0.8519, 0.938], ["Ti", 0.9185, 0.7609, 0.6709], ["Ti", 0.8901, 0.7116, 0.7943], ["N", 0.7831, 0.2104, 0.8992], ["Hf", 0.539, 0.7271, 0.8495], ["O", 0.0352, 0.7664, 0.9466], ["Ti", 0.5732, 0.289, 0.7904], ["O", 0.5445, 0.9051, 0.7217], ["O", 0.894, 0.4554, 0.5178], ["Hf", 0.6979, 0.9321, 0.8178], ["O", 0.0575, 0.7108, 0.5823], ["Ti", 0.358, 0.8693, 0.6532], ["Ti", 0.8032, 0.2796, 0.8486], ["O", 0.3258, 0.9115, 0.4996], ["O", 0.9587, 0.5318, 0.916], ["O", 0.296, 0.6159, 0.5763], ["O", 0.4848, 0.4788, 0.9243], ["O", 0.4599, 0.2218, 0.8169], ["O", 0.186, 0.8622, 0.554], ["O", 0.4924, 0.8616, 0.6443], ["N", 0.4922, 0.558, 0.6255], ["N", 0.2844, 0.2172, 0.7638], ["N", 0.1215, 0.5316, 0.532], ["Ti", 0.5298, 0.6572, 0.7561], ["O", 0.6492, 0.6017, 0.8734], ["Ti", 0.0186, 0.2219, 0.8195], ["O", 0.0366, 0.0846, 0.8302], ["Ti", 0.2755, 0.4783, 0.549], ["N", 0.9586, 0.3043, 0.8609], ["O", 0.8368, 0.6482, 0.6451], ["O", 0.6445, 0.1923, 0.6056], ["O", 0.1562, 0.3068, 0.8201], ["O", 0.83, 0.1069, 0.6318], ["O", 0.6456, 0.0292, 0.8724], ["O", 0.8146, 0.331, 0.6384], ["O", 0.982, 0.8313, 0.8151], ["Ti", 0.0618, 0.5665, 0.5818], ["O", 0.4374, 0.5457, 0.7379], ["Hf", 0.8158, 0.5952, 0.8961], ["O", 0.997, 0.9263, 0.8996], ["Ti", 0.9078, 0.2122, 0.65], ["N", 0.6677, 0.6196, 0.7705], ["O", 0.2692, 0.0939, 0.6772], ["O", 0.5836, 0.6466, 0.9788], ["O", 0.4526, 0.0924, 0.7332], ["N", 0.2739, 0.9316, 0.9214], ["Ti", 0.2265, 0.3974, 0.6457], ["Hf", 0.1358, 0.8434, 0.907], ["Ti", 0.9715, 0.9599, 0.8436], ["O", 0.0997, 0.6134, 0.9862], ["O", 0.3876, 0.4745, 0.5171], ["O", 0.8243, 0.7341, 0.9201], ["Hf", 0.6397, 0.6046, 0.6402], ["O", 0.7192, 0.4931, 0.6037], ["O", 0.6643, 0.2112, 0.8256], ["Ti", 0.7986, 0.1585, 0.7535], ["N", 0.367, 0.7344, 0.755], ["O", 0.664, 0.7539, 0.622], ["Ti", 0.1825, 0.3141, 0.758], ["Ti", 0.6887, 0.071, 0.637], ["O", 0.5561, 0.3701, 0.5786], ["O", 0.5936, 0.4128, 0.8117], ["N", 0.9552, 0.4609, 0.6993], ["O", 0.0157, 0.2746, 0.5296], ["N", 0.2207, 0.2608, 0.6229], ["Ti", 0.5445, 0.1039, 0.5695], ["O", 0.4138, 0.8375, 0.8628], ["O", 0.0338, 0.1146, 0.6681], ["O", 0.7175, 0.5103, 0.9404], ["Ti", 0.2464, 0.7404, 0.72], ["Hf", 0.8583, 0.4877, 0.6508], ["Ti", 0.5808, 0.5801, 0.929], ["Ti", 0.7671, 0.524, 0.5462], ["O", 0.6151, 0.2867, 0.9539], ["O", 0.3394, 0.96, 0.7895], ["O", 0.0556, 0.3203, 0.9441], ["O", 0.2563, 0.1191, 0.8439], ["N", 0.2776, 0.4391, 0.7809], ["O", 0.4432, 0.0129, 0.544], ["O", 0.051, 0.2389, 0.7558], ["Hf", 0.2795, 0.9934, 0.5532], ["O", 0.7028, 0.9715, 0.6826], ["O", 0.1445, 0.4936, 0.62], ["O", 0.747, 0.8392, 0.5449], ["O", 0.666, 0.8142, 0.8525], ["Ti", 0.0167, 0.1089, 0.7255], ["N", 0.7766, 0.3172, 0.5534], ["Hf", 0.364, 0.4143, 0.7226], ["Ti", 0.7404, 0.6459, 0.7211], ["O", 0.762, 0.7915, 0.6968], ["O", 0.0937, 0.7086, 0.8741], ["O", 0.2411, 0.7161, 0.9261], ["Ti", 0.3493, 0.598, 0.628], ["O", 0.1338, 0.0415, 0.7384], ["O", 0.4249, 0.1635, 0.5977], ["Ti", 0.6907, 0.33, 0.6004], ["N", 0.8402, 0.3514, 0.9715], ["O", 0.4202, 0.8327, 0.9795], ["Hf", 0.3738, 0.7924, 0.9228], ["Ti", 0.549, 0.2685, 0.6932], ["O", 0.9009, 0.0415, 0.7462], ["O", 0.2164, 0.1255, 0.5269], ["N", 0.8779, 0.2264, 0.7105], ["O", 0.723, 0.5257, 0.6872], ["O", 0.2288, 0.3348, 0.5416], ["O", 0.539, 0.7961, 0.7877], ["Hf", 0.128, 0.7546, 0.8127], ["O", 0.6243, 0.9996, 0.5976], ["O", 0.2055, 0.3634, 0.7038], ["O", 0.9962, 0.2625, 0.6066], ["Hf", 0.2942, 0.0644, 0.7405], ["N", 0.8339, 0.996, 0.8461], ["O", 0.2385, 0.5006, 0.9431], ["O", 0.6008, 0.1475, 0.5228], ["Hf", 0.319, 0.9749, 0.8571], ["O", 0.0575, 0.4448, 0.7741], ["O", 0.4401, 0.0637, 0.8752], ["N", 0.6449, 0.5695, 0.5167], ["O", 0.9346, 0.8817, 0.7037], ["N", 0.589, 0.6925, 0.697], ["Hf", 0.9246, 0.3615, 0.7475], ["O", 0.6496, 0.2128, 0.742], ["O", 0.3266, 0.3273, 0.873], ["O", 0.1349, 0.0682, 0.5916], ["Ti", 0.1496, 0.0317, 0.6447], ["Ti", 0.7934, 0.7685, 0.5878], ["O", 0.8079, 0.4257, 0.7791], ["O", 0.7167, 0.0225, 0.7586], ["Ti", 0.0532, 0.8513, 0.5848], ["Ti", 0.5856, 0.0466, 0.7266], ["O", 0.9447, 0.476, 0.5956], ["O", 0.7651, 0.4098, 0.8713], ["N", 0.8261, 0.6486, 0.5568], ["Ti", 0.1586, 0.4763, 0.8151], ["O", 0.7941, 0.8403, 0.7777], ["N", 0.8394, 0.6197, 0.8341], ["Ti", 0.7365, 0.3331, 0.9312], ["O", 0.3092, 0.729, 0.6581], ["O", 0.8982, 0.8441, 0.9947], ["Ti", 0.0141, 0.3944, 0.9001], ["Hf", 0.1318, 0.2235, 0.5696], ["O", 0.3183, 0.5039, 0.6722], ["Ti", 0.4784, 0.4069, 0.6215], ["O", 0.0382, 0.6881, 0.6792]]}, "definitions": "The barrier for holes is the channel's valence edge less the insulator's, and that for electrons is the insulator's conduction edge less the channel's. By our own rule, the glass's valence edge passes over one filled level for every 20 anions, which in oxides usually puts it 0.2 to 0.7 eV under the highest, and with nitrogen can put it further. Its conduction edge passes over up to as many empty levels that are spread over fewer than ten atoms.", "notes_on_the_results": {"caveats": ["The channel has next to no gap in this calculation, and any that the real one has would lower the barrier for electrons."]}, "run_times": ["r²SCAN and HSE06 on the channel's crystal in our DFT code (8 atoms): 296 s on 16 vCPUs (Intel Xeon).", "melt, quench and vibrations of the glass with PET-MAD, 6 runs (104 atoms): 1,839 to 2,448 s each on 4 vCPUs (AMD EPYC).", "r²SCAN relaxation of the glass in our DFT code, 6 runs (104 atoms): 290 to 1,022 s each on 16 vCPUs (AMD EPYC, Intel Xeon).", "levels of the glass in our DFT code, once with HSE06 and twice with dielectric-dependent PBE0, 6 runs (104 atoms): 372 to 764 s each on 16 vCPUs (AMD EPYC, Intel Xeon).", "melt and quench of the insulator on the channel with PET-MAD, 10 runs (268 atoms): 1,171 to 1,939 s each on 16 vCPUs (AMD EPYC).", "r²SCAN relaxation of the stack in our DFT code, 10 runs (268 atoms): 574 to 1,452 s each on 16 vCPUs (AMD EPYC, Intel Xeon)."]}